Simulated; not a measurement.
{"formula": "V3AuN", "space_group": "Pm-3m", "property": "altermagnetism and spin splitting", "method": {"name": "r²SCAN", "program": "dft", "known_error": "Its classing of a given order agreed with a second analysis for all 137 antiferromagnets in our tests, so it is as sure as the calculated order and structure."}, "notes": ["In the calculated order, spins are opposed in half of the V–V pairs at 2.82 Å and in all at 3.99 Å. The real crystal's pattern can be another.", "The values leave out spin–orbit coupling.", "The remaining notes are on the crystal's structure and ground state.", "r²SCAN can give a metal moments that are too large, or that the real one lacks, and can choose the wrong order."], "caution": "The crystal's structure or ground state is in some doubt; see the notes after the results.", "values": {"is_altermagnet": false, "largest_spin_moment_within_a_sphere_μB": 1.11}, "structure": {"cell": {"a": 3.994}, "sites": [["V", "3c", 0, 0.5, 0.5], ["Au", "1a", 0, 0, 0], ["N", "1b", 0.5, 0.5, 0.5]], "relaxed_in": "r²SCAN", "starting_structure": "a calculated one from the Alexandria database"}, "ground_state": {"method": "r²SCAN", "program": "dft", "energy_above_hull_meV_per_atom": 0, "magnetic_order": "antiferromagnetic"}, "notes_on_the_results": {"notes": ["It isn't an altermagnet, since a translation takes one spin's atoms to the other's, which makes the two spins' bands the same at every k-point. None of the orders that were searched is one.", "The remaining notes are on the crystal's structure and ground state.", "In its magnetic order, a distortion strains the crystal by up to 1.4%, which is averaged out in the structure that is given."]}}